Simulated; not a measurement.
{"formula": "LiNpBr6", "space_group": "R-3", "property": "electric field gradients and quadrupole couplings", "method": {"name": "r²SCAN+U (U = 1 eV on Np)", "program": "dft", "known_error": "In our tests on 74 crystals, none a known magnet or with a U, 83 quadrupole couplings lay typically 10% from the measured ones, but small ones can be far off, and in four salts with nearly degenerate d orbitals Fe's Mössbauer splittings were mostly 1.6 to 3 times too large."}, "notes": ["The gradients are for atoms at rest. Vzz is the tensor's principal value of largest size. A coupling is the size of eQVzz/h, for the isotope's tabulated quadrupole moment Q (Stone, IAEA, INDC(NDS)-0833, 2021).", "Spin–orbit coupling is left out, which can move the gradients at and beside Np. In our tests it moved some heavy elements' by next to nothing, and Bi's in Bi₂Se₃ by over half.", "The gradients are those of the magnetic state, whose order, uneven filling of the orbitals or slight distortion can give a site a gradient or an asymmetry that the structure's symmetry forbids. Where it makes a site's atoms differ, the largest is given. An NQR line leaves out the hyperfine field of that order, which would split it.", "The remaining notes are on the crystal's structure and ground state.", "The ground state's moments on neptunium are the spins alone, without the orbital moments that spin–orbit coupling brings. The real moments on neptunium, and their order, may be quite different, or they may vanish.", "With spin–orbit coupling a gap in r²SCAN+U is usually too narrow, so it needn't be nearer the real one than the gap without.", "r²SCAN+U can choose the wrong magnetic order, or give one to a crystal that really has none."], "caution": "The crystal's structure or ground state is in some doubt; see the notes after the results.", "structure": {"cell": {"a": 6.798, "c": 18.956}, "sites": [["Li", "3a", 0, 0, 0], ["Np", "3b", 0, 0, 0.5], ["Br", "18f", 0.0093, 0.3477, 0.25]], "relaxed_in": "r²SCAN+U (U = 1 eV on Np)", "starting_structure": "a calculated one from the Open Quantum Materials Database"}, "values": {"sites": {"Li": {"Vzz_1e21_V_per_m2": -0.007, "asymmetry": 0.01, "isotope": "7Li", "quadrupole_coupling_size_MHz": 0.0063, "highest_NQR_line_MHz": 0.0032}, "Np": {"Vzz_1e21_V_per_m2": null}, "Br": {"Vzz_1e21_V_per_m2": 16.9, "asymmetry": 0.2, "Vzz_axis": "towards a neighbouring Np", "isotope": "79Br", "quadrupole_coupling_size_MHz": 126, "highest_NQR_line_MHz": 63.4}}}, "ground_state": {"method": "r²SCAN+U", "program": "dft", "energy_above_hull_meV_per_atom": 91, "magnetic_order": "antiferromagnetic"}, "notes_on_the_results": {"notes": ["In 10²¹ V/m², Vzz comes out as −0.99 (asymmetry 0.23) at Np. That isn't given as a value, since the f shell may be partly filled, and this calculation can't be relied on for which of its orbitals are filled.", "By Löwdin's projections, Br's p orbital along the axis of Vzz holds 1.64 electrons, and the two across it 1.82 each on average. These counts move charge from anions to cations, so they compare only between sites with like neighbours, and to about 0.03 electron. In our tests an imbalance of under 0.2 electron followed the gradient poorly.", "The remaining notes are on the crystal's structure and ground state.", "The electrons with a U may settle in several states, and this is the lowest that a search found in this cell."]}, "run_times": {"this_property": ["r²SCAN+U single point with electric field gradients (16 atoms, 100 k-points, spin-polarised): 61 s on 16 vCPUs (Intel Xeon).", "r²SCAN+U single point (16 atoms, 100 k-points, spin-polarised): 99 s on 16 vCPUs (Intel Xeon).", "Together these used 43 vCPU-minutes."]}}